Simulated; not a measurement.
{"material": "amorphous Y₀.₇Al₀.₃O₁.₀₉N₀.₂₇ on monolayer WS₂", "family": "amorphous insulators on monolayer channels", "design": {"channel": "WS2", "host": "Y", "guest": "Al", "share": 0.3, "nitrogen": 0.2}, "what": "one periodic stack of amorphous Y₀.₇Al₀.₃O₁.₀₉N₀.₂₇ and monolayer WS₂, with two interfaces", "formula": "Al15W12Y35H8N14O58S24", "method": "A stack is periodic, with one perfect trigonal prismatic sheet of 12 formula units between the two faces of a film of the insulator. The film was melted and quenched alone by the learned potential PET-MAD, with every mass set to 25 u, and four hydrogens on each face, which extra anions balance (two H₂O in an oxide). Restraints kept it within 21 Å, the anions apart, and each hydrogen on an anion near its face. That potential, with D3's dispersion, laid the sheet on the film and set the stack's height. Then r²SCAN+rVV10 relaxed its atoms for up to about eight steps at Γ, and r²SCAN at one other k-point lined up the sheet and the film's middle by the potentials at their atoms. The insulator's edges are medians over 6 cells of the glass alone, which PET-MAD quenched and r²SCAN relaxed. They are from PBE0 with 1/ε∞ of exact exchange, in one snapshot of PET-MAD's zero-point and 300 K vibrations. The sheet is cut from the 2H crystal, as r²SCAN+rVV10 relaxes that. Its edges are the free sheet's in HSE06, each moved as spin–orbit coupling moves r²SCAN's. The code is our DFT code, but for the crystal, the spin–orbit shifts and the glass's ε∞, which are VASP's.", "check_against_measurements": {"summary": "This method failed its check, against 20 barriers for holes by photoemission on MoS₂ and WS₂ of one or more layers. A change of insulator was 1.31 eV off (root mean square), where 0.5 was allowed and predicting no change gives 1.28. The values were 1.0 eV off, and the worst, one each of TiO₂ and ZnO, 2.5 eV. Three changes of channel on silica were 0.95 eV off, against 0.57. Six conduction edges by internal photoemission were from 0.4 eV too low to 1.4 eV too high. These figures are from before hydrogen was tethered to the anions in the melt. The channel's gap, which the barrier for electrons subtracts, is unchecked, as are the density, the permittivity and the bonds.", "properties": {}}, "caveats": ["The barriers rest on the dipoles of the film's faces, which the potential and the assumed amount of hydrogen set, and the standard errors leave that out. The potential feels no long-range field, and nothing keeps a film unpolarised. So a stack's barriers are for the film's middle, between faces whose own can differ by 2 eV. An insulator that is grown on a sheet may meet it quite differently, and its screening of the sheet's gap isn't included.", "A stack has a gap if r²SCAN gives it over 0.3 eV at its one k-point. The others are averaged in, and the mean is unsound if they are the majority.", "By our own rule, a cell is partly crystallised if its cations' strongest Bragg peak is over half a perfect crystal's. Glassy ones have 0.15 to 0.4 of it, and some lie between.", "The hybrid's gaps of these glasses can miss those of real films by about 2 eV either way. Silica's is 9.9 eV against a measured 8.9 (Afanas'ev and Stesmans, 2000).", "The quick quench leaves defects in some films, such as molecules of water, or silicon with under four anions."], "against_photoemission": "This very pair wasn't compared. In the check's Y₂O₃ on monolayer WS₂, the barrier for holes is 1.40 eV below one group's measured value. Nitrogen moves the valence edge, and this design may miss by another amount.", "this_stack": {"electron_barrier_ev": 2.574, "hole_barrier_ev": -0.206, "r2scan_gap_at_one_k_point_ev": 0.873}, "mean_of_all_stacks": {"electron_barrier_ev": 2.818, "hole_barrier_ev": -0.444, "percent_with_a_gap": 75.0}, "partly_crystallised": false, "strongest_bragg_peak_of_the_cations": 0.181, "closest_pair_across_without_hydrogen": {"atoms": "S–O", "angstrom": 2.46}, "hydrogens_on_no_anion": 0, "oxygens_with_two_or_more_hydrogens": 0, "quench_ps": 15.0, "structure_from_learned_potential": {"lattice_angstrom": [[10.97, 0.0, 0.0], [-5.485, 9.5, 0.0], [0.0, 0.0, 25.457]], "sites_fractional": [["W", 0.174, 0.6596, 0.0616], ["S", 0.842, 0.3275, 0.0002], ["S", 0.8392, 0.3274, 0.1234], ["W", 0.3422, 0.9931, 0.0623], ["S", 0.0076, 0.6619, 0.0004], ["S", 0.0081, 0.6602, 0.1238], ["W", 0.1737, 0.1615, 0.065], ["S", 0.8414, 0.8286, 0.0013], ["S", 0.8398, 0.8255, 0.1248], ["W", 0.34, 0.4926, 0.0624], ["S", 0.0063, 0.1578, 0.005], ["S", 0.0058, 0.1609, 0.1261], ["W", 0.507, 0.8267, 0.0617], ["S", 0.1729, 0.4912, 0.0009], ["S", 0.1744, 0.495, 0.1237], ["W", 0.5078, 0.3286, 0.0615], ["S", 0.1738, 0.9957, 0.0042], ["S", 0.1743, 0.9906, 0.1234], ["W", 0.6743, 0.6601, 0.0621], ["S", 0.3368, 0.3239, 0.0015], ["S", 0.3429, 0.3281, 0.1247], ["W", 0.8394, 0.9921, 0.0642], ["S", 0.5067, 0.6592, 0.0004], ["S", 0.5069, 0.6608, 0.1235], ["W", 0.6753, 0.1611, 0.0614], ["S", 0.3403, 0.8268, 0.0003], ["S", 0.3403, 0.8261, 0.1228], ["W", 0.8402, 0.4942, 0.0617], ["S", 0.5073, 0.1599, 0.0009], ["S", 0.5105, 0.1635, 0.1215], ["W", 0.0048, 0.8253, 0.0628], ["S", 0.6735, 0.494, 0.9998], ["S", 0.6737, 0.4933, 0.1234], ["W", 0.0073, 0.3273, 0.0631], ["S", 0.676, 0.9935, 0.0009], ["S", 0.671, 0.994, 0.1236], ["Y", 0.0516, 0.931, 0.5016], ["O", 0.535, 0.9033, 0.6981], ["Y", 0.5748, 0.3667, 0.3288], ["O", 0.1751, 0.4724, 0.519], ["Al", 0.6561, 0.8437, 0.5814], ["Y", 0.3492, 0.0629, 0.6876], ["O", 0.3408, 0.1918, 0.6263], ["O", 0.57, 0.1872, 0.6932], ["Al", 0.2194, 0.2262, 0.2661], ["O", 0.9563, 0.4893, 0.5508], ["Al", 0.7177, 0.5106, 0.7924], ["N", 0.0586, 0.8423, 0.312], ["Y", 0.9106, 0.634, 0.3428], ["O", 0.4241, 0.8885, 0.386], ["O", 0.5161, 0.207, 0.3899], ["Y", 0.6281, 0.7617, 0.7219], ["O", 0.5681, 0.7406, 0.4051], ["N", 0.0737, 0.2254, 0.6736], ["O", 0.6104, 0.2175, 0.2803], ["O", 0.4254, 0.579, 0.6959], ["O", 0.0388, 0.1979, 0.9002], ["O", 0.0278, 0.9747, 0.582], ["O", 0.5256, 0.5567, 0.2983], ["Y", 0.0966, 0.615, 0.4828], ["Y", 0.6844, 0.7837, 0.3254], ["O", 0.1634, 0.7831, 0.5399], ["Y", 0.9486, 0.2052, 0.3068], ["O", 0.7952, 0.5356, 0.8576], ["O", 0.033, 0.9043, 0.6866], ["N", 0.7598, 0.8492, 0.6401], ["Y", 0.7385, 0.4028, 0.6833], ["O", 0.0651, 0.9114, 0.7878], ["Y", 0.55, 0.6511, 0.8502], ["O", 0.3483, 0.9994, 0.3005], ["O", 0.3561, 0.9326, 0.6168], ["Al", 0.8515, 0.5691, 0.5651], ["O", 0.2779, 0.5811, 0.3632], ["Al", 0.031, 0.7832, 0.7361], ["O", 0.6578, 0.7837, 0.5147], ["Y", 0.0525, 0.0811, 0.7373], ["Y", 0.4903, 0.3432, 0.5721], ["O", 0.8779, 0.6637, 0.5035], ["Al", 0.0689, 0.431, 0.576], ["Y", 0.1629, 0.2019, 0.5985], ["Al", 0.4392, 0.142, 0.2537], ["O", 0.1881, 0.6672, 0.2477], ["Y", 0.9617, 0.7604, 0.8524], ["O", 0.8074, 0.7388, 0.3798], ["O", 0.5151, 0.8089, 0.2894], ["O", 0.973, 0.3769, 0.854], ["O", 0.0935, 0.6662, 0.3947], ["O", 0.1296, 0.0543, 0.2383], ["Al", 0.073, 0.3914, 0.6882], ["Y", 0.703, 0.6205, 0.4509], ["O", 0.967, 0.2455, 0.5708], ["Y", 0.7699, 0.2821, 0.4063], ["N", 0.1632, 0.5244, 0.6342], ["O", 0.7569, 0.5269, 0.2781], ["O", 0.3419, 0.7217, 0.4706], ["Y", 0.3352, 0.5975, 0.2784], ["N", 0.1671, 0.3591, 0.2539], ["O", 0.1172, 0.6976, 0.8106], ["Y", 0.722, 0.9546, 0.4505], ["Y", 0.309, 0.7498, 0.7666], ["O", 0.9324, 0.0136, 0.4596], ["N", 0.7762, 0.1686, 0.475], ["O", 0.1866, 0.7938, 0.7066], ["Y", 0.4122, 0.5928, 0.5206], ["O", 0.3968, 0.2728, 0.2703], ["Y", 0.0219, 0.2402, 0.4837], ["O", 0.9332, 0.6931, 0.6158], ["O", 0.1662, 0.4941, 0.7464], ["Y", 0.2949, 0.0693, 0.8214], ["Y", 0.3749, 0.9323, 0.5203], ["O", 0.3789, 0.0309, 0.202], ["O", 0.8599, 0.9711, 0.2899], ["O", 0.3629, 0.4474, 0.5903], ["Y", 0.7272, 0.2261, 0.5515], ["O", 0.0203, 0.4043, 0.4307], ["Y", 0.8323, 0.1026, 0.6575], ["O", 0.7027, 0.1054, 0.8431], ["O", 0.0752, 0.2158, 0.8019], ["N", 0.7034, 0.4148, 0.5943], ["Y", 0.9728, 0.482, 0.7808], ["N", 0.248, 0.9784, 0.4577], ["Al", 0.0249, 0.9819, 0.2967], ["N", 0.5689, 0.5393, 0.7841], ["Y", 0.5496, 0.0085, 0.3206], ["N", 0.4554, 0.7366, 0.5948], ["O", 0.5096, 0.7704, 0.796], ["O", 0.7378, 0.4715, 0.3979], ["Al", 0.095, 0.5098, 0.3754], ["O", 0.2927, 0.1856, 0.7509], ["N", 0.4849, 0.2327, 0.8764], ["O", 0.7566, 0.0976, 0.362], ["Al", 0.9234, 0.8484, 0.6303], ["O", 0.5028, 0.4555, 0.4886], ["Y", 0.7391, 0.3066, 0.8724], ["Y", 0.8555, 0.0415, 0.8386], ["O", 0.1159, 0.158, 0.3274], ["Y", 0.2344, 0.9062, 0.3751], ["O", 0.1435, 0.9539, 0.888], ["O", 0.7872, 0.8199, 0.8558], ["O", 0.8083, 0.011, 0.7481], ["O", 0.1975, 0.195, 0.507], ["O", 0.7113, 0.3383, 0.7872], ["Y", 0.1525, 0.7285, 0.6239], ["Al", 0.1151, 0.3411, 0.8529], ["N", 0.8823, 0.3255, 0.6978], ["Al", 0.3543, 0.5718, 0.6338], ["N", 0.8678, 0.612, 0.7457], ["Y", 0.3864, 0.2085, 0.4581], ["O", 0.2992, 0.4612, 0.8452], ["N", 0.657, 0.0204, 0.5903], ["Al", 0.4984, 0.9059, 0.6304], ["O", 0.501, 0.1756, 0.5217], ["Y", 0.1859, 0.8777, 0.235], ["Al", 0.4006, 0.7269, 0.4049], ["Y", 0.3341, 0.4141, 0.7603], ["O", 0.4007, 0.9878, 0.7766], ["Y", 0.631, 0.0952, 0.7595], ["O", 0.9561, 0.4096, 0.3323], ["H", 0.108, 0.5835, 0.2338], ["H", 0.1482, 0.3671, 0.215], ["H", 0.5582, 0.5375, 0.2656], ["H", 0.7698, 0.4757, 0.2499], ["H", 0.1694, 0.9651, 0.9247], ["H", 0.0937, 0.1555, 0.9106], ["H", 0.4857, 0.3263, 0.8749], ["H", 0.4516, 0.1983, 0.9138]]}, "structure_after_r2scan": {"lattice_angstrom": [[10.97, 0.0, 0.0], [-5.485, 9.5, 0.0], [0.0, 0.0, 25.457]], "sites_fractional": [["W", 0.1889, 0.6036, 0.0593], ["S", 0.8566, 0.2703, 0.9968], ["S", 0.8543, 0.2689, 0.1206], ["W", 0.3584, 0.9367, 0.0604], ["S", 0.0217, 0.6029, 0.9974], ["S", 0.0211, 0.6014, 0.1212], ["W", 0.1879, 0.1031, 0.0623], ["S", 0.8549, 0.7695, 0.9977], ["S", 0.8536, 0.7676, 0.122], ["W", 0.3548, 0.4358, 0.0597], ["S", 0.0226, 0.1001, 0.0003], ["S", 0.0198, 0.1034, 0.1228], ["W", 0.5221, 0.7698, 0.0593], ["S", 0.1884, 0.436, 0.9978], ["S", 0.1882, 0.4368, 0.1207], ["W", 0.5214, 0.2679, 0.06], ["S", 0.1897, 0.9369, 0.0011], ["S", 0.1866, 0.9318, 0.121], ["W", 0.6883, 0.6024, 0.0593], ["S", 0.3522, 0.267, 0.9992], ["S", 0.3567, 0.2704, 0.1225], ["W", 0.8552, 0.9351, 0.0605], ["S", 0.5212, 0.6022, 0.9975], ["S", 0.5219, 0.6031, 0.121], ["W", 0.6893, 0.1033, 0.0581], ["S", 0.3558, 0.7702, 0.9977], ["S", 0.3564, 0.7691, 0.1216], ["W", 0.855, 0.4358, 0.0591], ["S", 0.5213, 0.1025, 0.9972], ["S", 0.5255, 0.1033, 0.1209], ["W", 0.0189, 0.7667, 0.0597], ["S", 0.6874, 0.4346, 0.9976], ["S", 0.6886, 0.4357, 0.1211], ["W", 0.0218, 0.2689, 0.0594], ["S", 0.6902, 0.9354, 0.9975], ["S", 0.6878, 0.9373, 0.121], ["Y", 0.0452, 0.9468, 0.5016], ["O", 0.5675, 0.9465, 0.6915], ["Y", 0.5697, 0.385, 0.3298], ["O", 0.1653, 0.4843, 0.5189], ["Al", 0.6457, 0.8349, 0.5848], ["Y", 0.3408, 0.076, 0.6869], ["O", 0.3293, 0.1978, 0.6241], ["O", 0.5583, 0.2124, 0.6947], ["Al", 0.2204, 0.2512, 0.2662], ["O", 0.9494, 0.5009, 0.5508], ["Al", 0.7109, 0.5236, 0.7933], ["N", 0.0532, 0.8622, 0.311], ["Y", 0.9039, 0.6531, 0.3433], ["O", 0.4159, 0.9087, 0.3868], ["O", 0.5078, 0.2162, 0.388], ["Y", 0.6255, 0.7764, 0.7227], ["O", 0.573, 0.7777, 0.4117], ["N", 0.0639, 0.2324, 0.6743], ["O", 0.609, 0.2403, 0.2789], ["O", 0.4153, 0.5939, 0.6985], ["O", 0.0315, 0.2093, 0.903], ["O", 0.0167, 0.9858, 0.5818], ["O", 0.5441, 0.5946, 0.3043], ["Y", 0.0904, 0.6311, 0.4837], ["Y", 0.6943, 0.8271, 0.3341], ["O", 0.1581, 0.7966, 0.5409], ["Y", 0.9542, 0.2376, 0.3086], ["O", 0.7904, 0.5486, 0.8583], ["O", 0.037, 0.9212, 0.685], ["N", 0.7544, 0.8519, 0.6424], ["Y", 0.7341, 0.4197, 0.683], ["O", 0.0641, 0.9208, 0.7862], ["Y", 0.5409, 0.6616, 0.8498], ["O", 0.3482, 0.0215, 0.2968], ["O", 0.355, 0.9452, 0.6178], ["Al", 0.847, 0.5821, 0.5659], ["O", 0.2816, 0.6068, 0.3664], ["Al", 0.0239, 0.7955, 0.7335], ["O", 0.6486, 0.7697, 0.5203], ["Y", 0.0452, 0.0917, 0.7382], ["Y", 0.4828, 0.3539, 0.5724], ["O", 0.8757, 0.6762, 0.5042], ["Al", 0.0596, 0.4406, 0.5763], ["Y", 0.1532, 0.2132, 0.5981], ["Al", 0.4403, 0.1689, 0.2513], ["O", 0.2033, 0.6974, 0.2492], ["Y", 0.9541, 0.773, 0.8506], ["O", 0.8068, 0.7576, 0.3835], ["O", 0.5209, 0.8389, 0.2942], ["O", 0.965, 0.3874, 0.856], ["O", 0.0891, 0.6877, 0.3958], ["O", 0.1296, 0.0791, 0.238], ["Al", 0.0576, 0.3951, 0.6892], ["Y", 0.6988, 0.6367, 0.4537], ["O", 0.9579, 0.2555, 0.5713], ["Y", 0.7699, 0.304, 0.4075], ["N", 0.1513, 0.5296, 0.6356], ["O", 0.7448, 0.5392, 0.276], ["O", 0.3429, 0.7432, 0.474], ["Y", 0.3495, 0.6263, 0.2837], ["N", 0.1749, 0.3894, 0.2564], ["O", 0.1149, 0.7066, 0.8178], ["Y", 0.7029, 0.9641, 0.4703], ["Y", 0.297, 0.7566, 0.7703], ["O", 0.9127, 0.0215, 0.4646], ["N", 0.7736, 0.1923, 0.4761], ["O", 0.1754, 0.7928, 0.7082], ["Y", 0.4007, 0.5983, 0.5221], ["O", 0.3971, 0.2982, 0.2702], ["Y", 0.0141, 0.2546, 0.4825], ["O", 0.9313, 0.7036, 0.6174], ["O", 0.1514, 0.4987, 0.7476], ["Y", 0.2886, 0.0772, 0.8196], ["Y", 0.3672, 0.9486, 0.5203], ["O", 0.3713, 0.0693, 0.1965], ["O", 0.8641, 0.0025, 0.2916], ["O", 0.3515, 0.4541, 0.5918], ["Y", 0.7228, 0.2399, 0.5526], ["O", 0.0191, 0.4192, 0.4269], ["Y", 0.8222, 0.1053, 0.6557], ["O", 0.6966, 0.1188, 0.841], ["O", 0.0679, 0.2245, 0.8041], ["N", 0.6969, 0.4286, 0.5945], ["Y", 0.9671, 0.4962, 0.7834], ["N", 0.2412, 0.9932, 0.4577], ["Al", 0.0258, 0.0076, 0.2966], ["N", 0.56, 0.5476, 0.7852], ["Y", 0.5491, 0.0396, 0.3242], ["N", 0.4467, 0.7412, 0.5978], ["O", 0.5012, 0.781, 0.7952], ["O", 0.731, 0.4874, 0.3977], ["Al", 0.0961, 0.5365, 0.3744], ["O", 0.2864, 0.1978, 0.7523], ["N", 0.4786, 0.2416, 0.8758], ["O", 0.7616, 0.1364, 0.3579], ["Al", 0.9212, 0.8592, 0.6304], ["O", 0.4924, 0.4647, 0.4881], ["Y", 0.7314, 0.3174, 0.8712], ["Y", 0.8463, 0.051, 0.8381], ["O", 0.1206, 0.1831, 0.3278], ["Y", 0.2302, 0.9279, 0.3751], ["O", 0.126, 0.9805, 0.8869], ["O", 0.7773, 0.8293, 0.8564], ["O", 0.8073, 0.0136, 0.7507], ["O", 0.1879, 0.2056, 0.5062], ["O", 0.7072, 0.3533, 0.788], ["Y", 0.1513, 0.7386, 0.6244], ["Al", 0.1065, 0.3508, 0.8544], ["N", 0.8646, 0.3241, 0.6971], ["Al", 0.3425, 0.5778, 0.6361], ["N", 0.8634, 0.6273, 0.7479], ["Y", 0.381, 0.2236, 0.4581], ["O", 0.2901, 0.4747, 0.8463], ["N", 0.6499, 0.0164, 0.5799], ["Al", 0.4979, 0.9185, 0.6268], ["O", 0.4943, 0.1889, 0.5219], ["Y", 0.1879, 0.9017, 0.2377], ["Al", 0.4015, 0.7537, 0.4082], ["Y", 0.3248, 0.4247, 0.7614], ["O", 0.3951, 0.997, 0.7735], ["Y", 0.63, 0.117, 0.7564], ["O", 0.9632, 0.4487, 0.3279], ["H", 0.117, 0.6089, 0.2447], ["H", 0.1576, 0.4086, 0.2188], ["H", 0.5945, 0.5824, 0.2749], ["H", 0.7837, 0.4876, 0.2599], ["H", 0.1578, 0.9912, 0.9227], ["H", 0.0826, 0.1586, 0.904], ["H", 0.4829, 0.3342, 0.8654], ["H", 0.4391, 0.2243, 0.9131]]}, "definitions": "The barrier for holes is the channel's valence edge less the insulator's, and that for electrons is the insulator's conduction edge less the channel's. By our own rule, the glass's valence edge passes over one filled level for every 20 anions, which in oxides usually puts it 0.2 to 0.7 eV under the highest, and with nitrogen can put it further. Its conduction edge passes over up to as many empty levels that are spread over fewer than ten atoms.", "run_times": ["r²SCAN and HSE06 on the channel in our DFT code, 2 runs (3 to 12 atoms): 22 to 28 s each on 16 vCPUs (AMD EPYC, Intel Xeon).", "melt, quench and vibrations of the glass with PET-MAD, 6 runs (104 atoms): 1,314 to 2,002 s each on 4 vCPUs (AMD EPYC, Intel Xeon).", "r²SCAN relaxation of the glass in our DFT code, 6 runs (104 atoms): 103 to 409 s each on 16 vCPUs (AMD EPYC, Intel Xeon).", "levels of the glass in our DFT code, once with HSE06 and twice with dielectric-dependent PBE0, 6 runs (104 atoms): 169 to 601 s each on 16 vCPUs (AMD EPYC, Intel Xeon).", "melt and quench of the film with PET-MAD, 16 runs (130 atoms): 887 to 4,078 s each on 4 vCPUs (AMD EPYC, Intel Xeon).", "relaxation of the sheet on the film with PET-MAD and D3, 16 runs (166 atoms): 434 to 767 s each on 4 vCPUs (AMD EPYC).", "r²SCAN+rVV10 relaxation of the stack in our DFT code, 16 runs (166 atoms): 81 to 273 s each on 16 vCPUs (AMD EPYC, Intel Xeon)."]}